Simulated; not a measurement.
{"formula": "RbCrF5", "space_group": "Pmc2_1", "property": "relaxed structure and formation energy", "method": {"name": "r²SCAN+U (U = 1 eV on Cr)", "program": "dft", "known_error": "On oxides and halides with a U in our tests, it missed measured formation enthalpies by 0.03 eV per atom and volumes by 1% on average. Its competing phases and elements may have used one too. Put on one zero, their energies agreed within 0.13 meV per atom in nine of ten, but about one magnetic run in fifty ended in another state."}, "notes": ["The hull is built from a list of measured and predicted phases of these elements, in the same method. Most of those were relaxed by a learned potential and then loosely by DFT, which in a few left the potential's cell as it was.", "The energies of the metals with a U, and of O₂, F₂ and Cl₂, each have a shift that is fitted to measured formation enthalpies.", "In our tests on fluorides of Cr and Co, the method favoured the metal's higher valence by about 0.2 eV per metal atom, which bears on the energy above the hull.", "A label such as Rb1 counts that element's sites, in the structure's order.", "The formation energy is relative to bcc Rb, Cr's fitted energy and F₂'s fitted energy.", "Our list of phases has no other structure of this formula, so none was compared.", "In our tests on five chlorides and bromides, the gap in r²SCAN with a U was up to 1.5 eV too narrow. We have tested no fluoride, whose gap may be several eV too narrow.", "r²SCAN+U can choose the wrong magnetic order, or give one to a crystal that really has none."], "caution": "Some of these results are doubtful; see the notes after them.", "structure": {"cell": {"a": 5.605, "b": 7.697, "c": 9.975}, "sites": [["Rb", "2a", 0, 0.122, 0], ["Rb", "2b", 0.5, 0.3772, 0.3492], ["Cr", "2a", 0, 0.4188, 0.6496], ["Cr", "2b", 0.5, 0.1167, 0.7451], ["F", "2a", 0, 0.2388, 0.5401], ["F", "2a", 0, 0.4425, 0.293], ["F", "2b", 0.5, 0.1516, 0.5705], ["F", "2b", 0.5, 0.154, 0.9212], ["F", "4c", 0.2275, 0.4601, 0.0672], ["F", "4c", 0.248, 0.295, 0.7509], ["F", "4c", 0.274, 0.0462, 0.2488]], "relaxed_in": "r²SCAN+U (U = 1 eV on Cr)", "before_relaxation": {"source": "a calculated one from the Materials Project", "space_group": "Pmc2_1", "cell": {"a": 5.579, "b": 7.686, "c": 9.911}, "sites": [["Rb", "2a", 0, 0.1182, 0], ["Rb", "2b", 0.5, 0.3768, 0.349], ["Cr", "2a", 0, 0.4214, 0.6479], ["Cr", "2b", 0.5, 0.1172, 0.7452], ["F", "2a", 0, 0.2427, 0.535], ["F", "2a", 0, 0.4414, 0.2937], ["F", "2b", 0.5, 0.1468, 0.568], ["F", "2b", 0.5, 0.1577, 0.9225], ["F", "4c", 0.2295, 0.4558, 0.0659], ["F", "4c", 0.2481, 0.2957, 0.7486], ["F", "4c", 0.272, 0.0463, 0.251]]}}, "values": {"formation_energy_eV_per_atom": -2.881, "energy_above_hull_meV_per_atom": 0, "band_gap_eV": 1.31, "gap_is_direct": true, "least_direct_gap_eV": 1.31, "density_g_per_cm3": 3.59, "volume_Å3_per_atom": 15.37, "magnetic_order": "antiferromagnetic", "kind_of_order_is_decided_in_this_method": true, "net_moment_μB_per_formula_unit": 0.0, "dimensions_of_bonding": 3, "is_polar": true, "nearest_neighbours_Å": {"Cr–F": 1.76, "Rb–F": 2.81}, "neighbours": {"Rb1 and Rb2": "11 F at 2.81 to 3.26 Å [2 more F at 3.55 to 3.58 Å]", "Cr1 and Cr2": "6 F at 1.76 to 1.97 Å [CrF₆ octahedron, uneven bonds, angles 82 to 97°]", "F1 and F3": "1 Cr at 1.76 Å and 1 Rb at 2.81 Å", "F2 and F4": "1 Cr at 1.78 Å and 2 Rb at 2.90 to 2.92 Å", "F5 and F7": "1 Cr at 1.78 Å and 3 Rb at 2.94 to 3.26 Å", "F6": "2 Cr at 1.97 Å (146° apart) and 2 Rb at 3.05 and 3.14 Å"}, "shortest_distances_of_other_pairs_Å": {"Cr–Cr": 3.76, "Rb–Cr": 3.78}, "lowest_mixture_of_other_formulas": [{"formula": "Rb2CrF6", "space_group": "P-3m1", "share_of_atoms": 0.429, "formation_energy_eV_per_atom": -2.983, "structure_is_from": "OQMD"}, {"formula": "RbCrF6", "space_group": "R-3", "share_of_atoms": 0.381, "formation_energy_eV_per_atom": -2.619, "structure_is_from": "the Materials Project"}, {"formula": "CrF3", "space_group": "R-3c", "share_of_atoms": 0.191, "formation_energy_eV_per_atom": -3.044, "structure_is_from": "the Materials Project"}], "energy_above_that_mixture_meV_per_atom": -25}, "notes_on_the_results": {"notes": ["DFT reaches this structure both by itself and after a learned potential has taken the relaxation's first steps. No distortion of lower symmetry was looked for, except any that an order of spins or orbitals brings, so the crystal may be unstable against one.", "Through its 6 F, each Cr shares corners with 2 Cr (Cr–F–Cr 146°). That count leaves out Rb.", "The relaxed crystal is itself among the listed phases, one from the Materials Project, and the Materials Project or the COD lists a sample in its space group.", "Occupations of the d shells' natural orbitals, out of 1 for each spin, with U = 1 eV on Cr: Cr1, majority 0.97 × 2, 0.34, 0.31, 0.30 and minority 0.29, 0.27, 0.20, 0.16, 0.14; Cr2, majority 0.97 × 2, 0.34, 0.31, 0.30 and minority 0.29, 0.27, 0.21, 0.16, 0.14.", "The electrons with a U may settle in several states, and this is the lowest that a search found in this cell.", "The band gap is direct, at the zone-boundary point k = (0, 0.5, 0.5). Here k is in the reciprocal axes of the conventional cell."]}, "run_times": {"relaxation_and_ground_state": ["The learned potential PET-OMat, first guess at the structure, which DFT may not use (28 atoms): 24 s on 4 vCPUs (AMD EPYC).", "r²SCAN+U single point, 2 runs (28 atoms, 24 k-points, spin-polarised): 4 s each on one H100 GPU.", "r²SCAN+U single point, 8 runs (28 atoms): from 15 s (12 k-points, spin-polarised, light settings) to 55 s (24 k-points, spin-polarised) on 4 vCPUs, summing to 5.1 min.", "r²SCAN+U single point, 16 runs (spin-polarised): from 14 s (28 atoms, 24 k-points, light settings) to 46 s (28 atoms, 90 k-points) on 16 vCPUs, summing to 6.6 min.", "r²SCAN+U search for the lowest filling of the orbitals, 3 runs (28 atoms, 8 k-points, spin-polarised, light settings): 21 s to 9.3 min each on 4 vCPUs, summing to 18 min.", "r²SCAN+U relaxation, 2 runs (28 atoms, spin-polarised): 38 s (18 k-points, 3 steps) and 4.0 min (24 k-points, 8 steps) on 4 vCPUs.", "r²SCAN+U single point with band energies (28 atoms, 90 k-points, bands at 74 k-points, spin-polarised): 81 s on 16 vCPUs (AMD EPYC).", "r²SCAN+U single point with band energies (28 atoms, 90 k-points, bands at 17 k-points, spin-polarised): 1.9 min on 4 vCPUs (AMD EPYC 9R45).", "Together these used 4.2 vCPU-hours and 7 s of an H100."]}}